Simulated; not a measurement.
{"formula": "Co4MnS8", "space_group": "C2/m", "property": "magnetic moments under pressure", "method": {"name": "r²SCAN, from cells of slightly less and more volume with the shape and atoms relaxed, at 0 K", "program": "dft", "known_error": "In our tests of r²SCAN on three strongly magnetic metals, the net moment's fall with pressure was within 12% of the measured one in two of them, but three times too small in YFe₂, and in 29 crystals whose d ln m/d ln V was 1 or more, another meta-GGA found no magnetic order in half, and typically differed by a factor of two in the rest."}, "notes": ["The remaining notes are on the crystal's structure and ground state.", "Without a U, r²SCAN can turn an insulating sulfide or selenide with moments into a metal, as r²SCAN did GaV₄S₈ in our tests, though most such metals had no gap in HSE06 either.", "r²SCAN can give a metal moments that are too large, or that the real one lacks, and can choose the wrong order."], "values": {"log_moment_slope_with_log_volume": 1.65, "hydrostatic_bulk_modulus_GPa": 60.4}, "structure": {"cell": {"a": 10.463, "b": 6.701, "c": 7.741, "beta": 131.69}, "sites": [["Co", "4g", 0, 0.2632, 0], ["Co", "4i", 0.2646, 0, 0.5073], ["Mn", "2c", 0, 0, 0.5], ["S", "4i", 0.0222, 0, 0.8284], ["S", "4i", 0.4674, 0, 0.1654], ["S", "8j", 0.2228, 0.2457, 0.6696]], "relaxed_in": "r²SCAN", "starting_structure": "a calculated one from the Alexandria database"}, "ground_state": {"method": "r²SCAN", "program": "dft", "energy_above_hull_meV_per_atom": 57, "magnetic_order": "ferromagnetic"}, "notes_on_the_results": {"notes": ["With 2% less and more volume (steps of 0.02 in ln V), and the shape and atoms relaxed, in the same magnetic order, the pressure changes by +1.29 and −1.12 GPa, which is a bulk modulus of 60.4 GPa. Each 1% of volume changes a by 0.77%, b by 0.10% and c by 0.40%, and the angles too.", "The integral of the spin density's size, which is 0.37 μB per atom, changes by −2.91% when squeezed and by +3.70% when stretched, so d ln m/d ln V is 1.65. The net moment changes by +0.063 and −0.096 μB per formula unit."]}, "run_times": {"this_property": ["r²SCAN relaxation in a fixed cell, 9 runs (13 atoms, 448 k-points, spin-polarised): from 35 s (2 steps) to 75 s (5 steps) on 16 vCPUs (AMD EPYC), summing to 7.6 min."]}}